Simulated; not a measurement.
{"formula": "Ca3Cu2Au9", "space_group": "Immm", "property": "electric field gradients and quadrupole couplings", "method": {"name": "r²SCAN", "program": "dft", "known_error": "These runs use's own PAW data, which differ from the ground state's."}, "notes": ["The gradients are for atoms at rest. Vzz is the tensor's principal value of largest size. A coupling is the size of eQVzz/h, for the isotope's tabulated quadrupole moment Q (Stone, IAEA, INDC(NDS)-0833, 2021). A site's number counts its element's sites in the structure's order.", "Spin–orbit coupling is left out, which can move the gradients at and beside Au. In our tests it moved some heavy elements' by next to nothing, and Bi's in Bi₂Se₃ by over half."], "caution": "Some of these results are doubtful; see the notes after them.", "structure": {"cell": {"a": 4.256, "b": 10.492, "c": 12.632}, "sites": [["Ca", "2a", 0, 0, 0], ["Ca", "4i", 0, 0, 0.3062], ["Cu", "4h", 0, 0.1991, 0.5], ["Au", "2d", 0.5, 0, 0.5], ["Au", "8l", 0, 0.2855, 0.1219], ["Au", "8l", 0, 0.3719, 0.34]], "relaxed_in": "r²SCAN", "starting_structure": "a calculated one from the Alexandria database"}, "values": {"sites": {"Ca1": {"Vzz_1e21_V_per_m2": 0.71, "asymmetry": 0.52, "isotope": "43Ca", "quadrupole_coupling_size_MHz": 0.702, "highest_NQR_line_MHz": 0.146}, "Ca2": {"Vzz_1e21_V_per_m2": -1.12, "asymmetry": 0.52, "isotope": "43Ca", "quadrupole_coupling_size_MHz": 1.1, "highest_NQR_line_MHz": 0.23}, "Cu": {"Vzz_1e21_V_per_m2": 2.78, "asymmetry": 0.68, "isotope": "63Cu", "quadrupole_coupling_size_MHz": 14.8, "highest_NQR_line_MHz": 7.95}, "Au1": {"Vzz_1e21_V_per_m2": -25.9, "asymmetry": 0.47, "Vzz_axis": "along b", "isotope": "197Au", "quadrupole_coupling_size_MHz": 343, "highest_NQR_line_MHz": 178}, "Au2": {"Vzz_1e21_V_per_m2": 14.1, "asymmetry": 0.09, "Vzz_axis": "at 70° to its shortest bond (to Cu)", "isotope": "197Au", "quadrupole_coupling_size_MHz": 186, "highest_NQR_line_MHz": 93.0}, "Au3": {"Vzz_1e21_V_per_m2": -22.2, "asymmetry": 0.3, "Vzz_axis": "towards a neighbouring Au", "isotope": "197Au", "quadrupole_coupling_size_MHz": 293, "highest_NQR_line_MHz": 149}}}, "ground_state": {"method": "r²SCAN", "program": "dft", "energy_above_hull_meV_per_atom": 43, "magnetic_order": "none"}, "notes_on_the_results": {"notes": ["By Löwdin's projections in the DFT code, Au1's d orbitals hold 9.74 electrons, and dxy + dx²−y² − (dxz + dyz)/2 − dz² is +0.02, with z along the axis of Vzz; Au2's d orbitals hold 9.75 electrons, and dxy + dx²−y² − (dxz + dyz)/2 − dz² is −0.02, with z along the axis of Vzz; Au3's d orbitals hold 9.74 electrons, and dxy + dx²−y² − (dxz + dyz)/2 − dz² is +0.02, with z along the axis of Vzz. These counts move charge from anions to cations, so they compare only between sites with like neighbours, and to about 0.03 electron. A positive imbalance makes Vzz more positive, but uneven p orbitals, which aren't counted, often outweigh it.", "The gradient at Au1, Au2 and Au3 is less sure than the known error says. Those of linear gold(I) were 11 to 38% too small, and those of square-planar gold(III) up to 1.9 mm/s off, most of all where the measured one is near zero.", "At Ca1, Ca2 and Cu, a coarser mesh of k-points may change the gradient by up to a quarter, or by 0.04 × 10²¹ V/m² where it is small."]}, "run_times": {"this_property": ["r²SCAN single point with electric field gradients (14 atoms, 648 k-points): 4.6 min on 4 vCPUs (Intel Xeon).", "r²SCAN single point with electric field gradients on a coarser k-mesh as a check (14 atoms, 324 k-points): 54 s on 4 vCPUs (Intel Xeon).", "r²SCAN single point (14 atoms, 324 k-points): 36 s on 16 vCPUs (Intel Xeon).", "Together these used 32 vCPU-minutes."]}}